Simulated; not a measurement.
{"formula": "BaAu2Ga", "space_group": "Pmmn", "property": "relaxed structure and formation energy", "method": {"name": "r²SCAN", "program": "dft", "known_error": "On alloys and other crystals with few anions or none in our tests, it missed measured formation enthalpies by 0.05 eV per atom and volumes by 1.5% on average. Its competing phases and elements may have used any of our builds. Put on one zero, their energies agreed within 0.13 meV per atom in nine of ten, but about one magnetic run in fifty ended in another state."}, "notes": ["A learned potential took the relaxation's first steps, and DFT finished it. No distortion of lower symmetry was looked for, except any that an order of spins or orbitals brings, so the crystal may be unstable against one.", "The values with spin–orbit coupling rest on a further run, with no atom moved. All the others leave it out.", "The hull is built from a list of measured and predicted phases of these elements, in the same method. Most of those were relaxed by a learned potential and then loosely by DFT, which in a few left the potential's cell as it was.", "In our tests the cohesive energies of 22 transition metals missed by 0.4 eV per atom on average, and a compound carries its elements' errors in proportion.", "The states at the Fermi level are averaged over about 0.1 eV.", "The formation energy is relative to bcc Ba, fcc Au and α-Ga."], "caution": "Some of these results are doubtful; see the notes after them.", "values": {"formation_energy_eV_per_atom": -0.609, "energy_above_hull_meV_per_atom": 88, "cohesive_energy_eV_per_atom": 3.54, "band_gap_eV": 0.0, "states_at_fermi_level_per_eV_per_atom": 0.44, "unenhanced_sommerfeld_coefficient_mJ_per_K2_per_mol_of_atoms": 1.04, "density_g_per_cm3": 9.71, "volume_Å3_per_atom": 25.69, "magnetic_order": "none", "formation_energy_with_spin_orbit_eV_per_atom": -0.612, "band_gap_with_spin_orbit_eV": 0.0, "states_at_fermi_level_with_spin_orbit_per_eV_per_atom": 0.46, "dimensions_of_bonding": 3, "is_polar": false, "nearest_neighbours_Å": {"Au–Ga": 2.7, "Ba–Au": 3.42}, "neighbours": {"Ba": "8 Au (2 at 3.42, 2 at 3.47 and 4 at 3.48 Å) and 4 Ga (2 at 3.78 and 2 at 3.84 Å)", "Au": "3 Ga (1 at 2.70 and 2 at 2.74 Å), 3 Au (2 at 2.89 and 1 at 2.93 Å) and 4 Ba (1 at 3.42, 1 at 3.47 and 2 at 3.48 Å)", "Ga": "6 Au (2 at 2.70 and 4 at 2.74 Å) and 4 Ba (2 at 3.78 and 2 at 3.84 Å)"}, "lowest_mixture_of_other_formulas": [{"formula": "BaAu2Ga2", "space_group": "P4/nmm", "share_of_atoms": 0.625, "formation_energy_eV_per_atom": -0.625, "structure_is_by_analogy": true}, {"formula": "BaAu2", "space_group": "P6/mmm", "share_of_atoms": 0.375, "formation_energy_eV_per_atom": -0.816, "structure_is_from": "the Materials Project"}], "energy_above_that_mixture_meV_per_atom": 88}, "structure": {"origin_choice": 2, "cell": {"a": 4.636, "b": 7.111, "c": 6.234}, "sites": [["Ba", "2a", 0.25, 0.25, 0.1244], ["Au", "4e", 0.25, 0.044, 0.6291], ["Ga", "2b", 0.25, 0.75, 0.3552]], "relaxed_in": "r²SCAN", "before_relaxation": {"source": "a calculated one from the Open Quantum Materials Database", "space_group": "Pmmn", "origin_choice": 2, "cell": {"a": 4.707, "b": 7.202, "c": 6.27}, "sites": [["Ba", "2a", 0.25, 0.25, 0.1273], ["Au", "4e", 0.25, 0.0433, 0.6334], ["Ga", "2b", 0.25, 0.75, 0.3541]]}}, "notes_on_the_results": {"notes": ["Another structure of this formula, one built by analogy with a form of BaCu₂Ga, in space group R-3m, lies 3 meV per atom above the crystal, which counts as a tie, and has nearly the same volume.", "No lower state came from starting with parallel spins."]}, "run_times": {"relaxation_and_ground_state": ["The learned potential PET-MAD, first guess at the structure, which DFT may not use (8 atoms): 13 s on 4 vCPUs (AMD EPYC).", "r²SCAN single point, 5 runs (8 atoms): from 12 s (160 k-points, light settings) to 24 s (420 k-points) on 4 vCPUs (Intel Xeon), summing to 92 s.", "r²SCAN relaxation, 2 runs (8 atoms): 12 s (200 k-points, 7 steps) and 15 s (420 k-points, 4 steps) on 16 vCPUs (Intel Xeon).", "r²SCAN single point with band energies (8 atoms, 240 k-points, bands at 210 k-points): 11 s on 16 vCPUs (Intel Xeon).", "r²SCAN single point with density of states (8 atoms, 108 k-points, 864-point k-mesh for the density of states): 8 s on 16 vCPUs (Intel Xeon).", "r²SCAN+SOC single point with density of states (8 atoms, 108 k-points, 864-point k-mesh for the density of states): 22 s on 16 vCPUs (AMD EPYC).", "Together these used 25 vCPU-minutes."]}}